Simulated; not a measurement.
{"formula": "MnSc3Se6", "space_group": "R-3", "property": "orbital make-up of the electronic states", "method": {"name": "r²SCAN, with Löwdin's projections of the states", "program": "our DFT code", "known_error": "In our tests on 61 crystals, our DFT code and VASP agreed within 0.05 eV on a centre and 1 point on a share nine times in ten, but another choice of orbitals often changes a share by 10 to 60% of itself, and typically moves a centre by 0.1 eV, or by 0.3 for an early metal's d and 0.7 for a metal's p."}, "notes": ["Our DFT code projects the states on free atoms' orbitals, made orthogonal by Löwdin's method, and our own script averages over energy, so counts and shares are approximate.", "A shell's centre is the mean energy of the middle 80% of its filled states, over all its element's atoms, and its marks are the means around their 10% and 90% points. Its count includes its share of the bonds, so a formally empty shell has one too.", "Energies are from the valence-band top, and states are counted down to −12 eV, or −17 for Sc 3d and Se 4p. A shell may have gaps between its marks, so its centre is a mean and needn't be a level. Weight in a distant band can pull a mark far out, and the centre too.", "The shares of the highest filled and the lowest empty state are means over any states that are degenerate with them. Those within 0.3 eV can differ, since a flatter band nearby can outweigh that state.", "The rest of the states lies in shells that aren't named, such as most elements' outer s, or in no orbital, as between the atoms. Most metals' empty p shells aren't projected on, so their neighbours' counts and shares take in part of that weight.", "The d shell of Sc is wide enough to take in part of the neighbours' states, so its weight in the filled states can be too high.", "These states are calculated without spin–orbit coupling, which would split Se 4p.", "The remaining notes are on the crystal's structure and ground state.", "r²SCAN can choose the wrong magnetic order, or give one to a crystal that really has none."], "caution": "The crystal's structure or ground state is in some doubt; see the notes after the results.", "values": {"filled_shells": {"Mn 3d": {"electrons_per_atom": 5.3, "centre_eV": -3.18, "lower_mark_eV": -4.5, "upper_mark_eV": -1.4}, "Sc 3d": {"electrons_per_atom": 1.6, "centre_eV": null, "lower_mark_eV": null, "upper_mark_eV": -1.0}, "Se 4p": {"electrons_per_atom": 4.8, "centre_eV": -2.59, "lower_mark_eV": -4.4, "upper_mark_eV": -1.0}}, "shares_within_0.3_eV_of_the_valence_band_top_percent": {"Se 4p": 58, "Mn 3d": 23, "Sc 3d": 15, "the rest": 4}, "shares_within_0.3_eV_of_the_conduction_band_bottom_percent": {"Se 4p": 57, "Mn 3d": 23, "Sc 3d": 15, "the rest": 5}, "shares_of_the_highest_filled_state_percent": {"Se 4p": 61, "Mn 3d": 23, "Sc 3d": 13, "the rest": 4}, "shares_of_the_lowest_empty_state_percent": {"Se 4p": 59, "Mn 3d": 26, "Sc 3d": 11, "the rest": 5}, "other_spins_edge_below_the_valence_band_top_eV": 0.25, "other_spins_edge_above_the_conduction_band_bottom_eV": 1.18, "top_and_bottom_have_opposite_spins": false}, "structure": {"cell": {"a": 11.079, "c": 13.514}, "sites": [["Mn", "3a", 0, 0, 0], ["Mn", "3b", 0, 0, 0.5], ["Sc", "18f", 0.0579, 0.274, 0.206], ["Se", "18f", 0.0118, 0.2105, 0.3965], ["Se", "18f", 0.0352, 0.1893, 0.8804]], "relaxed_in": "r²SCAN", "starting_structure": "a calculated one from the Alexandria database"}, "ground_state": {"method": "r²SCAN", "program": "our DFT code", "energy_above_hull_meV_per_atom": 109, "magnetic_order": "ferromagnetic"}, "notes_on_the_results": {"notes": ["Part of Sc 3d lies far down, among the s bands, which pull its lower mark down to −8.5 eV, and can pull its centre too, which comes out at −2.56 eV, so neither is given as a value.", "The remaining notes are on the crystal's structure and ground state.", "Calculated moments can open a gap as narrow as this crystal's in one that is really a metal, as r²SCAN's do in TaSe₂, though a real gap may also be wider."]}, "run_times": {"this_property": ["Our DFT code, r²SCAN single point with density of states (20 atoms, 4×4×4 k-mesh, 7×7×7 k-mesh for the density of states, spin-polarised): 2.2 min on 16 vCPUs (Intel Xeon)."]}}